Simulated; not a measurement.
{"formula": "ZrRhGe", "space_group": "Pnma", "property": "orbital make-up of the electronic states", "method": {"name": "r²SCAN, with Löwdin's projections of the states", "program": "our DFT code", "known_error": "In our tests on 61 crystals, our DFT code and VASP agreed within 0.05 eV on a centre and 1 point on a share nine times in ten, but another choice of orbitals often changes a share by 10 to 60% of itself, and typically moves a centre by 0.1 eV, or by 0.3 for an early metal's d and 0.7 for a metal's p."}, "notes": ["Our DFT code projects the states on free atoms' orbitals, made orthogonal by Löwdin's method, and our own script averages over energy, so counts and shares are approximate.", "A shell's centre is the mean energy of the middle 80% of its filled states, over all its element's atoms, and its marks are the means around their 10% and 90% points. Its count includes its share of the bonds, so a formally empty shell has one too.", "Energies are from the Fermi level, and states are counted down to −12 eV, or −17 for Zr 4d, Ge 4s and Ge 4p. A shell may have gaps between its marks, so its centre is a mean and needn't be a level. Weight in a distant band can pull a mark far out, and the centre too.", "Densities of states are of both spins, and are converged to about 5%, except beside narrow peaks and in dips. Those at the Fermi level are averaged over about 0.1 eV, so beside a steep edge they take in its tail.", "The rest of the states lies in shells that aren't named, such as most elements' outer s, or in no orbital, as between the atoms. Most metals' empty p shells aren't projected on, so their neighbours' counts and shares take in part of that weight."], "caution": "The crystal's structure or ground state is in some doubt; see the notes after the results.", "structure": {"cell": {"a": 6.628, "b": 3.998, "c": 7.569}, "sites": [["Zr", "4c", 0.0212, 0.25, 0.1922], ["Rh", "4c", 0.1449, 0.25, 0.5669], ["Ge", "4c", 0.2664, 0.25, 0.8858]], "relaxed_in": "r²SCAN", "starting_structure": "a calculated one from the Materials Project"}, "values": {"filled_shells": {"Zr 4d": {"electrons_per_atom": 3.0, "centre_eV": -2.35, "lower_mark_eV": -6.3, "upper_mark_eV": -0.4}, "Rh 4d": {"electrons_per_atom": 8.3, "centre_eV": -2.95, "lower_mark_eV": -4.8, "upper_mark_eV": -1.2}, "Ge 4s": {"electrons_per_atom": 1.3, "centre_eV": -9.5, "lower_mark_eV": -10.2, "upper_mark_eV": -5.7}, "Ge 4p": {"electrons_per_atom": 3.0, "centre_eV": -3.5, "lower_mark_eV": -5.4, "upper_mark_eV": -0.9}}, "states_at_the_fermi_level_per_eV_per_atom": 0.62, "mean_states_per_eV_per_atom_in_ranges_from_the_fermi_level": {"−1.5 to 0 eV": 0.65, "−0.3 to 0 eV": 0.66, "0 to 0.3 eV": 0.67, "0 to 1.5 eV": 0.46}, "shares_at_the_fermi_level_percent": {"Zr 4d": 47, "Rh 4d": 33, "Ge 4p": 14, "Ge 4s": 1, "the rest": 5}, "states_at_the_fermi_level_per_eV_per_atom_of_its_element": {"Zr 4d": 0.87, "Rh 4d": 0.62, "Ge 4s": 0.012, "Ge 4p": 0.26}}, "ground_state": {"method": "r²SCAN", "program": "our DFT code", "energy_above_hull_meV_per_atom": 0, "magnetic_order": "none"}, "notes_on_the_results": {"notes": ["Within 1.5 eV of the Fermi level the density of states, per eV and atom and averaged over about 0.1 eV, is highest (1.11) at the lower end of that range. Within 1.5 eV of the Fermi level it is lowest (0.087) at +0.65 eV.", "The remaining notes are on the crystal's structure and ground state.", "Learned potentials relaxed some other structures of this formula and put them higher, and DFT didn't calculate them, so one may still be lower."]}, "run_times": {"this_property": ["Our DFT code, r²SCAN single point with density of states (12 atoms, 270 k-points, 1,530-point k-mesh for the density of states): 35 s on 16 vCPUs (AMD EPYC)."]}}